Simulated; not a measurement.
{"formula": "Au9In4", "space_group": "P-43m", "property": "plasma frequency and Fermi velocity", "method": {"name": "r²SCAN", "program": "The DFT code and BoltzTraP2 26.3.1", "known_error": "In our tests on 28 metals, its plasma frequencies missed the measured ones by 13% in the median and were mostly too high, most of all in the magnets Fe and FeSn, at 1.7 and 2.6 times the measured."}, "notes": ["BoltzTraP2 interpolated the bands from 1120 irreducible k-points. The sums over the Fermi surface are at 300 K, without spin–orbit coupling. The plasma frequency is Drude's, unscreened. All electrons are taken to have one mean free path λ, which isn't calculated. Correlations that make electrons heavier are left out."], "structure": {"cell": {"a": 9.945}, "sites": [["Au", "4e", 0.1086, 0.1086, 0.1086], ["Au", "4e", 0.3429, 0.3429, 0.3429], ["Au", "4e", 0.8187, 0.8187, 0.8187], ["Au", "6f", 0.3576, 0, 0], ["Au", "6g", 0.1384, 0.5, 0.5], ["Au", "12i", 0.1819, 0.1819, 0.5244], ["In", "4e", 0.6319, 0.6319, 0.6319], ["In", "12i", 0.3086, 0.3086, 0.0365]], "relaxed_in": "r²SCAN", "starting_structure": "a measured one from the Crystallography Open Database"}, "values": {"plasma_frequency_eV": 4.46, "rms_fermi_velocity_1e5_m_per_s": 8.92, "resistivity_times_mean_free_path_1e-16_ohm_m2": 23.4}, "ground_state": {"method": "r²SCAN", "program": "dft", "energy_above_hull_meV_per_atom": 23, "magnetic_order": "none"}, "notes_on_the_results": {"notes": ["On their own k-mesh, these sums have 0.18 states per eV and atom at the Fermi level."]}, "run_times": {"this_property": ["r²SCAN single point with band energies, 17 runs (52 atoms, 54 k-points): from 85 s (bands at 10 k-points) to 44 min (bands at 320 k-points) on 16 vCPUs (Intel Xeon), summing to 5.1 h.", "BoltzTraP2, band interpolation and Boltzmann transport, 7 runs (52 atoms): from 3 s (10 bands, 10 irreducible k-points) to 31 s (12 bands, 1,120 irreducible k-points) on 4 vCPUs, summing to 63 s.", "Together these used 82 vCPU-hours."]}}